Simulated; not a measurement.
{"formula": "Sb4Se3S3", "space_group": "P2_1/m", "property": "point defect", "of": {"defect": "Se vacancy", "site": ["Se", "2e", 0.817, 0.25, 0.7128]}, "method": {"name": "DD-RSH-CAM supercell at one k-point, with the atoms relaxed from where r²SCAN+rVV10 left them after a search in PBEsol, and corrected for its size, with r²SCAN+rVV10's changes of energy in a larger supercell of 120 atoms", "program": "VASP 6.6.1, with our DFT code for the band gap and the permittivities, and pydefect 0.10.1 for the correction", "known_error": "Seven anion vacancies' levels were 0.2 eV from measured ones on average; those tests had no larger supercell and no relaxation in the hybrid."}, "notes": ["An element's sites are numbered in the order in which the structure lists them.", "The remaining notes are on the crystal's structure and ground state.", "Without spin–orbit coupling, a narrow gap in r²SCAN+rVV10 of a compound of Sb, Te, Hg or Tl can be too wide as well as too narrow."], "caution": "Some of these results are doubtful; see the notes after them.", "values": {"host_band_gap_eV": 1.51, "stable_charges": [2, 0], "further_charges_may_be_stable": true, "transition_levels": [{"charges": "+2/0", "above_valence_band_eV": 1.09, "below_conduction_band_eV": 0.43}]}, "structure": {"cell": {"a": 11.366, "b": 3.913, "c": 11.876, "beta": 91}, "sites": [["Sb", "2e", 0.0246, 0.25, 0.3555], ["Sb", "2e", 0.4655, 0.25, 0.858], ["Sb", "2e", 0.6762, 0.25, 0.5312], ["Sb", "2e", 0.8296, 0.25, 0.0269], ["Se", "2e", 0.443, 0.25, 0.3698], ["Se", "2e", 0.697, 0.25, 0.2094], ["Se", "2e", 0.817, 0.25, 0.7128], ["S", "2e", 0.0586, 0.25, 0.8836], ["S", "2e", 0.1237, 0.25, 0.5415], ["S", "2e", 0.3784, 0.25, 0.0462]], "relaxed_in": "r²SCAN+rVV10", "starting_structure": "an ordered model of a disordered alloy, made by putting other elements into a structure from the Materials Project or the Crystallography Open Database and relaxing it with the learned potential PET-OMat"}, "ground_state": {"method": "r²SCAN+rVV10", "program": "our DFT code", "energy_above_hull_meV_per_atom": 1, "magnetic_order": "none"}, "notes_on_the_results": {"notes": ["Charges from +2 to 0 were calculated, in a supercell of 60 atoms whose images lie 11.4 Å apart. There, at one mean-value k-point, away from Γ, VASP relaxed 28 defect structures with PBEsol, and then, with r²SCAN+rVV10, the best at each charge that the defect held. A relaxation stops, often at its first step in the second functional, once it is predicted to gain under 4 meV more in the first or 8 meV in the second, and that gain is counted. One that runs out of steps may have up to 50 meV left. The size correction (after Kumagai and Oba) uses a static permittivity taken as 12 to 94 by axis. In our DFT code's perturbation theory with r²SCAN a polar vibration is too near zero in frequency to fix the permittivity, and that vibration is taken as real and very soft. Each of three sites of Se had its own search through the charges. The numbers here are for the site Se3, on which the defect costs least in r²SCAN+rVV10, to within 0.1 eV, in mid-gap.", "VASP then relaxed the perfect cell and three of the defect's structures in DD-RSH-CAM, on the same lattice but without dispersion forces. The perfect cell's atoms moved by up to 0.07 Å, which gained 0.58 eV, and the defect's structures were given the same moves beforehand. The valence-band top is the perfect cell's highest level, moved by r²SCAN's step from its k-point to the true top. The gap of 1.51 eV is DD-RSH-CAM's by our DFT code on r²SCAN's structure, plus the 0.01 eV by which relaxing widened it at the cell's k-point. These values leave out spin–orbit coupling, which narrows the ground state's gap by 0.04 eV. DD-RSH-CAM's share of exact exchange falls from 100% at short range to 8% at long range, which is the inverse of the crystal's electronic permittivity, and is half way between at 0.4 Å.", "With r²SCAN+rVV10, VASP also relaxed the states that are stable or nearly so in a larger supercell, of 120 atoms whose images lie 16.3 Å apart, and corrected them likewise. That changed their energies by 0.00 eV at +2, −0.02 eV at +1 and +0.02 eV at 0. DD-RSH-CAM wasn't run in that cell, and its energies at those charges are given the same changes.", "As the Fermi level rises through the gap, the defect's charge goes from +2 to 0. (+2/0) lies 1.09 eV above the valence-band top and 0.43 eV below the conduction-band bottom. It takes more than one electron at once (negative U), and there the charge +1 lies 0.35 eV higher.", "Counting from the valence-band top, the study from r²SCAN+rVV10's energies, in HSE06's gap of 1.5 eV, has (+2/0) at 1.02 eV. That puts (+2/0) 0.51 eV below HSE06's conduction-band bottom.", "At a charge of +2, its 3 nearest Sb (at first 2.60 to 2.76 Å away) move by 0.2 to 0.7 Å outwards. At a charge of 0, its 3 nearest Sb (at first 2.60 to 2.76 Å away) move by up to 0.4 Å outwards and 0.8 Å inwards.", "The defect's own relaxation in DD-RSH-CAM gained 0.05 eV at +2, 0.13 eV at +1 and 0.09 eV at 0.", "The following capture's numbers are only for information, and aren't settled, since one of its two states isn't counted as stable. At a charge of +1 the defect can capture an electron from the conduction-band bottom, which frees 0.78 eV. The atoms then move, by 14.3 amu^½ Å in mass-weighted distance, and give 0.82 eV to phonons, which is more than that, so it gives off no light. Of that relaxation, 0.10 eV is the correction for the cell's size, mostly for the ions' polarisation beyond it. The motion and its forces are only those within the cell. By the forces that set off that motion, the phonons' mean energy is 9 meV, and so the Huang–Rhys factor is 88. The two states' parabolas cross 0.00 eV up, which is the classical barrier to capture without light. Any error in DD-RSH-CAM's gap passes into these energies. This capture is at the level (+1/0), 0.74 eV above the valence-band top and 0.78 eV below the conduction-band bottom. That isn't among the levels above, since the state at a charge of +1 misses being stable by 0.35 eV where it comes nearest. In that state, with one unpaired electron and 66% of the atoms' spin on one Sb, its 3 nearest Sb (at first 2.60 to 2.76 Å away) move by up to 0.7 Å outwards and 0.4 Å inwards.", "No run was made at a negative charge, since the search stops where PBEsol shows no level of the defect's own for more electrons, so such a state isn't ruled out.", "The levels on the other sites are only for information, and are from r²SCAN+rVV10's energies in the first supercell, counted from HSE06's valence-band top. On Se2 it costs 0.07 eV more in mid-gap, and has (+2/0) at 1.03 eV. On Se1 it costs 0.17 eV more in mid-gap, and has (+2/0) at 0.99 eV; (0/−2) at 1.10 eV. Another site is within 0.1 eV of the cheapest somewhere in the gap, and its acceptor level may differ from the reported site's by over 0.25 eV, so the real crystal may have both sites' levels."]}, "run_times": {"this_property": ["Our DFT code, r²SCAN DFPT permittivity and Born charges with their ground state (20 atoms, 48 k-points, 48-point k-mesh for the density and further k-points of its own for the field's response): 2.4 min on 16 vCPUs (AMD EPYC).", "Our DFT code, RPA@r²SCAN dielectric matrix at one q-point with its ground state (20 atoms, 2 k-points, 2,203 empty bands, 100 eV screening cutoff): 64 s on 16 vCPUs (AMD EPYC).", "Our DFT code, DD-RSH-CAM single point (20 atoms, 36 k-points): 14 min on 32 vCPUs (AMD EPYC).", "Our DFT code, DD-RSH-CAM's screened stand-in single point with band energies (20 atoms, 36 k-points, bands at 7 k-points): 98 min on 32 vCPUs (AMD EPYC).", "Our DFT code, r²SCAN single point (20 atoms, 20 k-points): 14 s on 4 vCPUs (AMD EPYC).", "Our DFT code, r²SCAN single point (20 atoms, 84 k-points): 10 s on 16 vCPUs (AMD EPYC).", "Our DFT code, r²SCAN single point with band energies, 4 runs (20 atoms): from 9 s (48 k-points, bands at 4 k-points) to 18 s (20 k-points, bands at 66 k-points) on 16 vCPUs, summing to 48 s.", "Our DFT code, HSE06 single point with band energies (20 atoms, 36 k-points, bands at 8 k-points): 70 min on 32 vCPUs (AMD EPYC).", "Our DFT code, r²SCAN DFPT Γ-point phonons, permittivity and Born charges with their ground state (20 atoms, 48 k-points, 48-point k-mesh for the density and further k-points of its own for the field's response): 5.3 min on 16 vCPUs (AMD EPYC).", "Our DFT code, r²SCAN DFPT Γ-point phonons with their ground state (20 atoms, 162 k-points): 3.2 min on 16 vCPUs (AMD EPYC).", "pydefect, finite-size charge corrections, 31 runs: 2 to 4 s each on 4 vCPUs, summing to 94 s.", "Its runs, timed or not, include those on the perfect crystal, and the semilocal search for the defect's structures."]}}